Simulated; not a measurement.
{"formula": "Sc3Ru2Sn", "space_group": "P4/mmm", "property": "plasma frequency and Fermi velocity", "method": {"name": "r²SCAN", "program": "The DFT code and BoltzTraP2 26.3.1", "known_error": "In our tests on 28 metals, its plasma frequencies missed the measured ones by 13% in the median and were mostly too high, most of all in the magnets Fe and FeSn, at 1.7 and 2.6 times the measured."}, "notes": ["BoltzTraP2 interpolated the bands from 192 irreducible k-points. The sums over the Fermi surface are at 300 K, without spin–orbit coupling. The plasma frequency is Drude's, unscreened. All electrons are taken to have one mean free path λ, which isn't calculated. Correlations that make electrons heavier are left out."], "values": {"plasma_frequency_eV": 4.49, "rms_fermi_velocity_1e5_m_per_s": 6.4, "resistivity_times_mean_free_path_1e-16_ohm_m2": 16.2, "lowest_plasma_frequency_eV": 3.85, "highest_plasma_frequency_eV": 4.78, "resistivity_times_mean_free_path_along_best_axis_1e-16_ohm_m2": 14.5, "resistivity_times_mean_free_path_along_worst_axis_1e-16_ohm_m2": 21.5}, "structure": {"cell": {"a": 3.325, "c": 9.876}, "sites": [["Sc", "1a", 0, 0, 0], ["Sc", "2g", 0, 0, 0.304], ["Ru", "2h", 0.5, 0.5, 0.1624], ["Sn", "1d", 0.5, 0.5, 0.5]], "relaxed_in": "r²SCAN", "starting_structure": "a calculated one from the Open Quantum Materials Database"}, "ground_state": {"method": "r²SCAN", "program": "dft", "energy_above_hull_meV_per_atom": 2, "magnetic_order": "none"}, "notes_on_the_results": {"notes": ["The plasma frequency is 4.78 eV in the ab plane and 3.85 along c, with a root mean square of 4.49. On their own k-mesh, these sums have 0.34 states per eV and atom at the Fermi level.", "The resistivity times λ is 14.5 × 10⁻¹⁶ Ω m² in the ab plane and 21.5 along c, with a harmonic mean of 16.2."]}, "run_times": {"this_property": ["r²SCAN single point with band energies, 3 runs (6 atoms, 392 k-points): from 14 s (bands at 84 k-points) to 20 s (bands at 320 k-points) on 4 vCPUs, summing to 50 s.", "BoltzTraP2, band interpolation and Boltzmann transport, 2 runs (6 atoms, 5 bands): 6 s (84 irreducible k-points) and 6 s (192 irreducible k-points) on 4 vCPUs (AMD EPYC).", "Together these used 4.1 vCPU-minutes."]}}